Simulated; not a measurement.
{"formula": "AcInTeO6", "space_group": "P-31c", "property": "spin–orbit splittings at the band edges", "method": {"name": "r²SCAN with spin–orbit coupling", "program": "dft", "known_error": "In our tests on 11 semiconductors with no atom heavier than tellurium, r²SCAN's split-off energies were typically 5% under the measured ones (in Carrier and Wei, arXiv:cond-mat/0403409), while its gaps are usually too narrow, and its spin splittings have had only one test against measurement (Sakano et al., arXiv:1205.3005)."}, "notes": ["The bands, and so the gap, were made self-consistent with spin–orbit coupling, with no atom moved.", "The crystal has an inversion, which with time reversal keeps every level twofold, so no band's spins are split.", "The remaining notes are on the crystal's structure and ground state.", "The gap in r²SCAN is typically 20 to 30% too narrow, by our tests."], "values": {"r²SCAN_gap_without_the_coupling_eV": 3.43, "r²SCAN_gap_with_the_coupling_eV": 3.41, "valence_top_at": "Γ", "conduction_bottom_at": "Γ", "valence_spin_splitting_meV": 0, "valence_spin_splitting_coefficient_α_eV_Å": 0, "conduction_spin_splitting_meV": 0, "conduction_spin_splitting_coefficient_α_eV_Å": 0}, "structure": {"cell": {"a": 5.437, "c": 10.62}, "sites": [["In", "2c", "1/3", "2/3", 0.25], ["Ac", "2b", 0, 0, 0], ["Te", "2d", "2/3", "1/3", 0.25], ["O", "12i", 0.0318, 0.3865, 0.6455]], "relaxed_in": "r²SCAN", "starting_structure": "a calculated one from the Alexandria database"}, "ground_state": {"method": "r²SCAN", "program": "dft", "energy_above_hull_meV_per_atom": 0, "magnetic_order": "none"}, "notes_on_the_results": {"notes": ["Without the coupling, neither edge is a threefold level that lies clear of the other bands, so no split-off energy is given."]}, "run_times": {"this_property": ["r²SCAN+SOC single point with band energies (18 atoms, 48 k-points, with a search for the band edges over many further k-points): 5.7 min on 16 vCPUs (Intel Xeon)."]}}